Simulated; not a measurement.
{"formula": "Cu2CdSiTe2Se2", "space_group": "Fmm2", "property": "point defect", "of": {"defect": "Ni on Cu's site"}, "method": {"name": "DD-RSH-CAM supercell at one k-point, with the atoms held where r²SCAN+rVV10 left them after a search in PBEsol, and corrected for its size", "program": "VASP 6.6.1, with our DFT code for the band gap and the permittivities, our DFT code for the step to the valence-band top, and pydefect 0.10.1 for the correction", "known_error": "Only four levels of V to Ni in semiconductors were checked, which were 0.5 eV from measured ones on average and up to 1.2. Any check of this hybrid's levels against measurement, here or in the notes, used r²SCAN's step from the supercell's highest filled level to the valence-band top. None was repeated with the hybrid's own step, which is used here. That step is calculated in our DFT code, and is taken to be the same in VASP."}, "notes": ["Charges from +3 to −1 were calculated, in a supercell of 48 atoms whose images lie 11.0 Å apart. There, at one mean-value k-point, away from Γ, VASP relaxed 21 defect structures with PBEsol, and then, with r²SCAN+rVV10, the best at each charge that the defect held. A relaxation stops, often at its first step in the second functional, once it is predicted to gain under 4 meV more in the first or 8 meV in the second, and that gain is counted. One that runs out of steps may have up to 50 meV left. The size correction (after Kumagai and Oba) uses a static permittivity of 11.5 to 12.5 by axis.", "Where Ni has a partly filled d or f shell, its levels are less sure, since its structures and spins come from semilocal functionals, and a hybrid too can misplace such a shell.", "Only the nearest neighbours are listed, so longer bonds may be left out.", "The remaining notes are on the crystal's structure and ground state.", "r²SCAN+rVV10 puts Cu's and Ag's filled d levels too high, so such a compound's gap is typically 0.6 to 1.1 eV too narrow, and can close."], "values": {"host_band_gap_eV": 1.46, "stable_charges": [1, 0], "transition_levels": [{"charges": "+1/0", "above_valence_band_eV": 1.16, "below_conduction_band_eV": 0.3}]}, "structure": {"cell": {"a": 8.347, "b": 8.419, "c": 11.27}, "sites": [["Cu", "8b", 0.25, 0.25, 0], ["Cd", "4a", 0, 0, 0.2271], ["Si", "4a", 0, 0, 0.7296], ["Te", "8c", 0, 0.2308, 0.8715], ["Se", "8d", 0.2215, 0, 0.6047]], "relaxed_in": "r²SCAN+rVV10", "starting_structure": "a calculated one from the Open Quantum Materials Database"}, "ground_state": {"method": "r²SCAN+rVV10", "program": "our DFT code", "energy_above_hull_meV_per_atom": 32, "magnetic_order": "none"}, "notes_on_the_results": {"notes": ["VASP then ran DD-RSH-CAM on four of the defect's structures and on the perfect cell, with the atoms held. Those are the states that were stable in r²SCAN or might become so, with any other spin that lay lowest in PBEsol but that neither of the two could hold, and the hybrid hasn't tested any other charge. The valence-band top is the perfect cell's highest level, moved by DD-RSH-CAM's own step from its k-point to the true top, and the gap of 1.5 eV is DD-RSH-CAM's by our DFT code. These values leave out spin–orbit coupling, which narrows the ground state's gap by 0.09 eV. The step from the perfect cell's highest filled level to the valence-band top is 0.26 eV, by two DD-RSH-CAM runs in our DFT code on r²SCAN+rVV10's structures: the perfect supercell at its one k-point, and the crystal's own cell on a k-mesh. Having only one k-point shifts that level, usually downwards through the exact exchange, and counting the step from it cancels that error. DD-RSH-CAM's share of exact exchange falls from 100% at short range to 10% at long range, which is the inverse of the crystal's electronic permittivity, and is half way between at 0.4 Å. In our tests DD-RSH-CAM gives Cu₂O its measured gap, but makes those of CuCl, CuBr and CuI 0.5 to 0.8 eV too wide.", "As the Fermi level rises through the gap, the defect's charge goes from +1 to 0. (+1/0) lies 1.16 eV above the valence-band top and 0.30 eV below the conduction-band bottom. No negative state was found to be stable in the gap.", "Counting from the valence-band top, the study from r²SCAN+rVV10's energies, in HSE06's gap of 1.2 eV, has (+1/0) at 0.49 eV. That puts (+1/0) 0.69 eV below HSE06's conduction-band bottom.", "At a charge of +1, with two unpaired electrons and 94% of the atoms' spin on one Ni, it has 2 Se at 2.39 Å and 2 Te at 2.56 Å, where Cu had 2 Se at 2.42 Å and 2 Te at 2.55 Å. At a charge of 0, with one unpaired electron and 98% of the atoms' spin on one Ni, it has 2 Se at 2.36 to 2.39 Å and 2 Te at 2.51 to 2.53 Å, where Cu had 2 Se at 2.42 Å and 2 Te at 2.55 Å.", "In DD-RSH-CAM some of the charge is in a band at a charge of +3, so that state is left out."]}, "run_times": {"this_property": ["Our DFT code, r²SCAN DFPT permittivity and Born charges with their ground state (8 atoms, 200 k-points, further k-points of its own for the field's response): 70 s on 16 vCPUs (AMD EPYC).", "Our DFT code, RPA@r²SCAN dielectric matrix at one q-point with its ground state (8 atoms, 4 k-points, 826 empty bands, 150 eV screening cutoff): 30 s on 16 vCPUs (AMD EPYC).", "Our DFT code, DD-RSH-CAM single point (8 atoms, 75 k-points): 50 s on 16 vCPUs (AMD EPYC).", "Our DFT code, DD-RSH-CAM's screened stand-in single point with band energies (8 atoms, 75 k-points, bands at 1 k-point): 92 s on 16 vCPUs (AMD EPYC).", "Our DFT code, r²SCAN single point, 2 runs (8 atoms): 12 s (4×4×4 k-mesh) and 23 s (200 k-points) on 4 vCPUs (AMD EPYC).", "Our DFT code, r²SCAN single point with band energies, 4 runs (8 atoms): from 16 s (5×5×5 k-mesh, bands at 4 k-points) to 46 s (128 k-points, bands at 110 k-points) on 4 vCPUs (AMD EPYC), summing to 99 s.", "Our DFT code, HSE06 single point with band energies (8 atoms, 75 k-points, bands at 1 k-point): 63 s on 16 vCPUs (AMD EPYC).", "Our DFT code, r²SCAN DFPT Γ-point phonons, permittivity and Born charges with their ground state (8 atoms, 200 k-points, further k-points of its own for the field's response): 97 s on 16 vCPUs (AMD EPYC).", "pydefect, finite-size charge corrections, 25 runs: 1 to 3 s each on 4 vCPUs, summing to 53 s.", "Our DFT code, DD-RSH-CAM single point of the perfect supercell for the step to the valence-band top (48 atoms, 1 k-point): 22 s on 16 vCPUs (Intel Xeon).", "Our DFT code, DD-RSH-CAM single point with band edges for the step to the valence-band top (8 atoms, 125 k-points): 37 s on 16 vCPUs (Intel Xeon).", "Its runs, timed or not, include those on the perfect crystal, and the semilocal search for the defect's structures."]}}